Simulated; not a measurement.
{"formula": "Nb3Mo3SnGe", "space_group": "R3", "property": "relaxed structure and formation energy", "method": {"name": "r²SCAN", "program": "dft", "known_error": "On alloys and other crystals with few anions or none in our tests, it missed measured formation enthalpies by 0.05 eV per atom and volumes by 1.5% on average. Its competing phases and elements may have used any of our builds. Put on one zero, their energies agreed within 0.13 meV per atom in nine of ten, but about one magnetic run in fifty ended in another state."}, "notes": ["A learned potential took the relaxation's first steps, and DFT finished it. No distortion of lower symmetry was looked for, except any that an order of spins or orbitals brings, so the crystal may be unstable against one.", "The values with spin–orbit coupling rest on a further run, with no atom moved. All the others leave it out.", "The hull is built from a list of measured and predicted phases of these elements, in the same method. Most of those were relaxed by a learned potential and then loosely by DFT, which in a few left the potential's cell as it was.", "In our tests the cohesive energies of 22 transition metals missed by 0.4 eV per atom on average, and a compound carries its elements' errors in proportion.", "The states at the Fermi level are averaged over about 0.1 eV.", "Our list of phases has no other structure of this formula, so none was compared.", "The relaxed crystal is itself among the listed phases, one from the Materials Project.", "r²SCAN puts grey tin, the reference for Sn, about 0.1 eV per atom too far below white tin, the metal (against the real difference in Mehl et al., arXiv:2010.07168). So a metal's formation energy can be about 0.1 eV too high for each Sn atom, as our fit to measured intermetallics also finds, with a wide scatter. That changes its energy above the hull only where elemental Sn is a competing phase."], "structure": {"cell": {"a": 7.229, "c": 8.868}, "sites": [["Nb", "9b", 0.004, 0.7509, 0], ["Mo", "9b", 0.0848, 0.4164, 0.1641], ["Sn", "3a", 0, 0, 0.7476], ["Ge", "3a", 0, 0, 0.2481]], "relaxed_in": "r²SCAN", "before_relaxation": {"source": "a calculated one from the Materials Project", "space_group": "R3", "cell": {"a": 7.276, "c": 8.936}, "sites": [["Nb", "9b", 0.0038, 0.7507, 0], ["Mo", "9b", 0.0852, 0.4161, 0.1636], ["Sn", "3a", 0, 0, 0.7473], ["Ge", "3a", 0, 0, 0.2483]]}}, "values": {"formation_energy_eV_per_atom": -0.228, "energy_above_hull_meV_per_atom": 20, "cohesive_energy_eV_per_atom": 5.64, "band_gap_eV": 0.0, "states_at_fermi_level_per_eV_per_atom": 0.38, "unenhanced_sommerfeld_coefficient_mJ_per_K2_per_mol_of_atoms": 0.89, "density_g_per_cm3": 9.41, "volume_Å3_per_atom": 16.72, "magnetic_order": "none", "formation_energy_with_spin_orbit_eV_per_atom": -0.228, "band_gap_with_spin_orbit_eV": 0.0, "states_at_fermi_level_with_spin_orbit_per_eV_per_atom": 0.38, "dimensions_of_bonding": 3, "is_polar": true, "nearest_neighbours_Å": {"Nb–Mo": 2.51, "Nb–Ge": 2.84, "Mo–Sn": 2.86}, "neighbours": {"Nb": "6 Mo (2 at 2.51 to 2.60 and 4 at 3.12 to 3.15 Å), 2 Ge at 2.84 and 2.85 Å, 2 Sn at 2.87 and 2.88 Å and 4 Nb (2 at 3.13 and 2 at 3.14 Å)", "Mo": "6 Nb (2 at 2.51 to 2.60 and 4 at 3.12 to 3.15 Å), 2 Ge at 2.85 Å, 2 Sn at 2.86 and 2.87 Å and 4 Mo (2 at 3.12 and 2 at 3.14 Å)", "Sn": "6 Mo (3 at 2.86 and 3 at 2.87 Å) and 6 Nb (3 at 2.87 and 3 at 2.88 Å) [icosahedron]", "Ge": "6 Nb (3 at 2.84 and 3 at 2.85 Å) and 6 Mo at 2.85 Å [icosahedron]"}, "lowest_mixture_of_other_formulas": [{"formula": "Nb5Ge3", "space_group": "I4/mcm", "share_of_atoms": 0.333, "formation_energy_eV_per_atom": -0.555, "structure_is_from": "Alexandria"}, {"formula": "NbMo15", "space_group": "Pm-3m", "share_of_atoms": 0.322, "formation_energy_eV_per_atom": -0.026, "structure_is_by_analogy": true}, {"formula": "Nb2MoSn", "space_group": "P4_2/mmc", "share_of_atoms": 0.293, "formation_energy_eV_per_atom": -0.186, "structure_is_by_analogy": true}, {"formula": "Sn", "share_of_atoms": 0.052}], "energy_above_that_mixture_meV_per_atom": 20}, "notes_on_the_results": {"notes": ["The formation energy is relative to bcc Nb, bcc Mo, grey Sn and diamond Ge.", "No lower state came from starting with parallel spins."]}, "run_times": {"relaxation_and_ground_state": ["The learned potential PET-MAD, first guess at the structure, which DFT may not use (8 atoms): 15 s on 4 vCPUs (Intel Xeon).", "r²SCAN single point, 5 runs (8 atoms): from 5 s (250 k-points, light settings) to 49 s (250 k-points, spin-polarised, light settings) on 4 vCPUs (AMD EPYC), summing to 92 s.", "r²SCAN relaxation (8 atoms, 250 k-points, 6 steps): 17 s on 4 vCPUs (Intel Xeon 6975P-C).", "r²SCAN single point with band energies (8 atoms, 432 k-points, bands at 266 k-points): 11 s on 16 vCPUs (AMD EPYC).", "r²SCAN single point with density of states (8 atoms, 128 k-points, 1,024-point k-mesh for the density of states): 22 s on 4 vCPUs (Intel Xeon 6975P-C).", "r²SCAN+SOC single point with density of states (8 atoms, 128 k-points, 1,024-point k-mesh for the density of states): 33 s on 16 vCPUs (Intel Xeon).", "Together these used 21 vCPU-minutes."]}}